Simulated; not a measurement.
{"formula": "Ti3PtC", "space_group": "Imma", "property": "orbital make-up of the electronic states", "method": {"name": "r²SCAN, with Löwdin's projections of the states", "program": "our DFT code", "known_error": "In our tests on 61 crystals, our DFT code and VASP agreed within 0.05 eV on a centre and 1 point on a share nine times in ten, but another choice of orbitals often changes a share by 10 to 60% of itself, and typically moves a centre by 0.1 eV, or by 0.3 for an early metal's d and 0.7 for a metal's p."}, "notes": ["Our DFT code projects the states on free atoms' orbitals, made orthogonal by Löwdin's method, and our own script averages over energy, so counts and shares are approximate.", "A shell's centre is the mean energy of the middle 80% of its filled states, over all its element's atoms, and its marks are the means around their 10% and 90% points. Its count includes its share of the bonds, so a formally empty shell has one too.", "Energies are from the Fermi level, and states are counted down to −12 eV, or −17 for Ti 3d and C 2p. A shell may have gaps between its marks, so its centre is a mean and needn't be a level. Weight in a distant band can pull a mark far out, and the centre too.", "Densities of states are of both spins, and are converged to about 5%, except beside narrow peaks and in dips. Those at the Fermi level are averaged over about 0.1 eV, so beside a steep edge they take in its tail.", "The rest of the states lies in shells that aren't named, such as most elements' outer s, or in no orbital, as between the atoms. Most metals' empty p shells aren't projected on, so their neighbours' counts and shares take in part of that weight.", "These states are calculated without spin–orbit coupling, which would split Pt 5d."], "values": {"filled_shells": {"Ti 3d": {"electrons_per_atom": 2.8, "centre_eV": -2.39, "lower_mark_eV": -5.5, "upper_mark_eV": -0.5}, "Pt 5d": {"electrons_per_atom": 8.8, "centre_eV": -4.07, "lower_mark_eV": -4.8, "upper_mark_eV": -3.0}, "C 2p": {"electrons_per_atom": 3.5, "centre_eV": -3.61, "lower_mark_eV": -5.4, "upper_mark_eV": -2.2}}, "states_at_the_fermi_level_per_eV_per_atom": 0.33, "mean_states_per_eV_per_atom_in_ranges_from_the_fermi_level": {"−1.5 to 0 eV": 0.66, "−0.3 to 0 eV": 0.32, "0 to 0.3 eV": 0.46, "0 to 1.5 eV": 0.91}, "shares_at_the_fermi_level_percent": {"Ti 3d": 82, "Pt 5d": 6, "C 2p": 3, "the rest": 9}, "states_at_the_fermi_level_per_eV_per_atom_of_its_element": {"Ti 3d": 0.45, "Pt 5d": 0.1, "C 2p": 0.043}}, "structure": {"cell": {"a": 5.877, "b": 8.231, "c": 5.862}, "sites": [["Ti", "4e", 0, 0.25, 0.0803], ["Ti", "8g", 0.25, 0.544, 0.25], ["Pt", "4e", 0, 0.25, 0.5086], ["C", "4a", 0, 0, 0]], "relaxed_in": "r²SCAN", "starting_structure": "a calculated one from the Open Quantum Materials Database"}, "ground_state": {"method": "r²SCAN", "program": "our DFT code", "energy_above_hull_meV_per_atom": 0, "magnetic_order": "none"}, "notes_on_the_results": {"notes": ["Within 1.5 eV of the Fermi level the density of states, per eV and atom and averaged over about 0.1 eV, is highest (1.27) at −0.85 eV. It stays above half of that from −1.13 to −0.53 eV. Within 1.5 eV of the Fermi level it is lowest (0.31) at −0.10 eV."]}, "run_times": {"this_property": ["Our DFT code, r²SCAN single point with density of states (10 atoms, 9×9×9 k-mesh, 16×16×16 k-mesh for the density of states): 46 s on 16 vCPUs (Intel Xeon)."]}}